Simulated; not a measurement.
{"formula": "Fr2ZnPb", "space_group": "Cmcm", "property": "Bader charges", "method": {"name": "r²SCAN, with Bader's analysis of the density", "program": "our DFT code", "known_error": "In our tests on over 100 crystals, our DFT code's and VASP's mean charges of an element differed by 0.01 e in the median, and by about 0.3 e at most, in perchlorates, where our DFT code's match a calculation with all the electrons."}, "notes": ["A Bader charge is not an oxidation state: in a salt it's usually smaller, and in an alloy it also counts how the atoms share the space.", "Our own script averages the atoms' charges, and gives any maximum of the density on a bond between two like atoms of a non-metal or metalloid to those atoms.", "The values leave out spin–orbit coupling.", "The remaining notes are on the crystal's structure and ground state.", "Nearly all the compounds of Fr from which the hull is built are copies of like elements' compounds, so a missing competing phase is likelier than usual.", "The ground state's two gaps alone don't show whether spin–orbit coupling has inverted the bands.", "Without spin–orbit coupling, the gap in r²SCAN of a compound of Pb, Bi or Po can be far wider than the real one, as it is in PbTe and Bi₂Te₃."], "values": {"mean_charges_e": {"Fr": 0.64, "Zn": -0.22, "Pb": -1.05}, "mean_basin_volumes_Å3": {"Fr": 50.2, "Zn": 33.1, "Pb": 56.0}}, "structure": {"cell": {"a": 12.419, "b": 8.379, "c": 7.283}, "sites": [["Fr", "8g", 0.1658, 0.3352, 0.25], ["Zn", "4a", 0, 0, 0], ["Pb", "4c", 0, 0.7692, 0.25]], "relaxed_in": "r²SCAN", "starting_structure": "a guess, made by putting other elements into another crystal's structure, with its cell estimated from like compounds, by learned potentials and a fit to DFT's volumes"}, "ground_state": {"method": "r²SCAN", "program": "our DFT code", "energy_above_hull_meV_per_atom": 2, "magnetic_order": "none"}, "run_times": {"this_property": ["Our DFT code, r²SCAN single point with Bader charges (8 atoms, 5×5×5 k-mesh): 23 s on 4 vCPUs (Intel Xeon)."]}}